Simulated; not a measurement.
{"formula": "Y2ScAl2", "space_group": "Immm", "property": "plasma frequency and Fermi velocity", "method": {"name": "r²SCAN", "program": "The DFT code and BoltzTraP2 26.3.1", "known_error": "In our tests on 28 metals, its plasma frequencies missed the measured ones by 13% in the median and were mostly too high, most of all in the magnets Fe and FeSn, at 1.7 and 2.6 times the measured."}, "notes": ["BoltzTraP2 interpolated the bands from 1926 irreducible k-points. The sums over the Fermi surface are at 300 K, without spin–orbit coupling. The plasma frequency is Drude's, unscreened. All electrons are taken to have one mean free path λ, which isn't calculated. Correlations that make electrons heavier are left out.", "These are the figures of the magnetic order that is given, and can change much with that order.", "The remaining notes are on the crystal's structure and ground state.", "r²SCAN can give a metal moments that are too large, or that the real one lacks, and can choose the wrong order."], "structure": {"cell": {"a": 4.489, "b": 6.317, "c": 8.937}, "sites": [["Y", "4i", 0, 0, 0.3012], ["Sc", "2b", 0, 0.5, 0.5], ["Al", "4g", 0, 0.2873, 0]], "relaxed_in": "r²SCAN", "starting_structure": "a calculated one from the Alexandria database"}, "values": {"plasma_frequency_eV": 2.32, "rms_fermi_velocity_1e5_m_per_s": 3.16, "resistivity_times_mean_free_path_1e-16_ohm_m2": 31.9, "lowest_plasma_frequency_eV": 1.78, "highest_plasma_frequency_eV": 2.96, "resistivity_times_mean_free_path_along_best_axis_1e-16_ohm_m2": 22.1, "resistivity_times_mean_free_path_along_worst_axis_1e-16_ohm_m2": 47.0, "spin_polarisation_of_current_percent": 55}, "ground_state": {"method": "r²SCAN", "program": "dft", "energy_above_hull_meV_per_atom": 31, "magnetic_order": "ferromagnetic"}, "notes_on_the_results": {"notes": ["The plasma frequency is 2.96 eV along b, 2.06 along a and 1.78 along c, with a root mean square of 2.32.", "The resistivity times λ is 22.1 × 10⁻¹⁶ Ω m² along b, 36.3 along a and 47.0 along c, with a harmonic mean of 31.9.", "The mean plasma frequency is 2.04 eV for the majority spin and 1.10 eV for the minority spin, which add in squares. In these sums the two spins have 0.43 and 0.10 states per eV and atom, with root-mean-square velocities of 3.08 and 3.50 × 10⁵ m/s. With one relaxation time, the current's spin polarisation is 55%, in favour of the majority spin.", "The remaining notes are on the crystal's structure and ground state.", "Another structure of this formula, one from Alexandria in space group P4/mbm, lies 6 meV per atom below the crystal."]}, "run_times": {"this_property": ["r²SCAN single point with band energies, 8 runs (5 atoms, 756 k-points, spin-polarised): from 9 s (bands at 268 k-points) to 20 s (bands at 320 k-points) on 16 vCPUs (AMD EPYC), summing to 2.1 min.", "BoltzTraP2, band interpolation and Boltzmann transport, 4 runs (5 atoms, 11 bands): from 7 s (268 irreducible k-points) to 21 s (1,926 irreducible k-points) on 4 vCPUs (Intel Xeon), summing to 49 s.", "Together these used 37 vCPU-minutes."]}}